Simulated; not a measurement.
{"film": "amorphous InGaZnO₄", "gas": "NH₃", "bond": "In–O", "reaction": "In–O + NH₃ → In–NH₂ + H–O", "method": "Plane-wave PAW DFT in VASP 6.6.1, at Γ, in fixed periodic cells with one molecule and no spin. The learned potential PET-MAD, with D3(BJ), proposed paths from each bond's roomiest sides, chose the bonds that DFT repeats, and chose the optimiser's steps. r²SCAN+rVV10 converged every minimum and saddle on its own forces at 400 eV, and relaxed down both sides of each saddle. Vibrations, and the energies that an outcome or a doubt quotes, are also at those settings. The other energies are single points at those structures, at 600 eV and with harder PAW datasets for most non-metals, in r²SCAN+rVV10, r²SCAN, rev-vdW-DF2 and PBE0-D3(BJ), of which the last three may prefer other structures. The top and the products were also tried as a triplet and with opposed spins, in r²SCAN+rVV10.", "cells": "The film is modelled by 6 periodic cells, with no surface, which were chosen from 8 for a low energy and a wide gap. First the learned potential PET-MAD-S 1.6 quenched them from the melt at a median of about 60 K/ps, with springs to keep hot anions from pairing. r²SCAN, in an earlier build of our DFT code, then aged each by keeping whichever of over 100 local disturbances lowered it, and r²SCAN+rVV10 relaxed it to zero stress. This record uses 3 of them, with their atoms relaxed again in VASP.", "atoms_in_a_cell": {"Ga": 15, "In": 15, "O": 60, "Zn": 15}, "check_against_measurements": "These reactions missed our check against the literature, which is thin, and covers only H₂O and H₂ at Si–O, Ge–O, Si–Si and Si–N. With zero-point energies, r²SCAN+rVV10's lowest energies of reaction were 0.5 to 1.6 eV under four measured enthalpies, in silica, a sodium silicate and amorphous silicon, with one sign right. That mean error of 1.1 eV, or 530% of their size, misses both our first mark of 35% and the looser 0.3 eV that replaced it. Looking afterwards, we found each measured value between our lowest and typical ones, so these quickly made cells' most strained bonds are probably weaker than those that such measurements see. Only two of three measured orders were right, as H₂ came out harder to free from silicon than from its nitride. Two barriers met their mark of 25% on average, which says little: H₂'s release from silicon was 36% too high, and SiO₂'s typical barrier for H₂O matched a value that a model only extrapolates from the growth of cracks.", "known_errors": "In 14 such reactions of small molecules, all four functionals put the top too low against CCSD(T), by 0.16 to 0.23 eV on average (12 to 18%). So their agreement doesn't bound the error, and a rate may be 10³ to 10⁴ times too high at 25 °C, though tunnelling would raise the true one. Their energies of reaction were 0.03 to 0.05 eV off (4 to 8%). At 26 bonds in films, none of them a sulphide or selenide, our second DFT code agreed in r²SCAN+rVV10 to about 0.01 eV (1 to 2%). So did a 2×2×2 mesh, but for In₂O₃ and silicon's Si–Si, where it was 0.05 to 0.08 eV higher (3 to 13%). The search can miss the molecule's lowest pose near a bond, which leaves a barrier too low. The rest is by the learned potential. In a cell twice as wide, tops moved by 0.05 eV on average (3%) and products by 0.08 eV (13%), mostly down. The choice of random bonds leaves a typical value unsure by about 0.2 eV (11% of a top, and 27% of an energy of reaction), and a lowest value depends on these cells' few most strained bonds. The search is less sure in a film with a metal. In three of six such cases, twice the effort found a top or products 0.3 to 0.4 eV lower (about half the lowest values' mean size). It moved medians by up to 0.4 eV (45% of their mean size) for H₂O, and by up to 1.9 eV (160%) for HBr in Al₂O₃, so a large molecule's typical values in a dense film mean little.", "definitions": "The molecule H–Y splits across one of the film's bonds M–X, to give M–Y and X–H. Here M is In, X is O, and Y is the molecule's N. At a metal, Y usually ends among several cations, of which M is only one and needn't be the nearest, so a film's different bonds can give much the same products. Energies over the free gas include the strain of making room in a cell of fixed volume, which a surface would spare, and which can outweigh the bonds' own energies in a dense film or for a large molecule. The molecule reacts alone, inside the film. A second molecule, a surface, a charge or a radical can lower the barrier greatly. Other reactions, as where H goes to an atom that isn't bonded to M, weren't searched, and may be easier or end lower. These products too may lie lower once they have moved further apart. The top is the path's highest saddle, and the barrier counts from the lowest minimum found before it, which is usually the intact molecule near the bond or bound to M. Its way through the film to that minimum isn't included, and may be the slower step. The potential also proposed other forms of the molecule and of the products near the path's two ends, and the ways between those and the path weren't followed. The energy of reaction is that of the products' lowest form found. Where the film relaxed lower once the gas was taken away, energies count from that. Rates are for one bond, by harmonic transition-state theory, with no tunnelling or back reaction. Only the molecule, M, X and X's own H vibrate, none more softly than 60 cm⁻¹. A prefactor goes with the barrier as given, and so holds the zero-point term. The rate at 1 bar is the rate once there times the chance that a molecule is there, in equilibrium with an ideal gas, and free energies have each gas at 1 bar. The film needn't last at these temperatures.", "search": "The cells have 242 such bonds. The potential searched 24 at random, and 24 more whose tops or products were their cell's lowest in a quicker look at the rest. At the random ones it found a saddle at 24. Those counts aren't DFT's.", "summary_eV": {"the lowest top over the free gas": {"r²SCAN+rVV10": 0.68, "r²SCAN": 1.02, "rev-vdW-DF2": 1.1, "PBE0-D3(BJ)": 0.61}, "the barrier at the bond with the lowest top": {"r²SCAN+rVV10": 0.42, "r²SCAN": 0.41, "rev-vdW-DF2": 0.53, "PBE0-D3(BJ)": 0.34}, "the lowest energy of reaction": {"r²SCAN+rVV10": -0.2, "r²SCAN": 0.16, "rev-vdW-DF2": -0.03, "PBE0-D3(BJ)": -0.15, "note": "M and X stay bonded. With the gas taken from the path's start, the film relaxes to a form 0.11 eV over its first, so energies over the bare film may be too high by as much, and the barrier off by as much."}, "a typical top over the free gas": {"r²SCAN+rVV10": 2.08, "r²SCAN": 2.42, "rev-vdW-DF2": 2.34, "PBE0-D3(BJ)": 2.06, "note": "It's over 3 bonds. M and X stay bonded at 1 of them."}, "a typical barrier": {"note": "None is given at a metal, where it would mostly measure dragging a bound molecule from another cation to a crowded bond."}, "a typical energy of reaction": {"r²SCAN+rVV10": 1.48, "r²SCAN": 1.83, "rev-vdW-DF2": 1.76, "PBE0-D3(BJ)": 1.48, "note": "It's over 3 bonds. M and X stay bonded at 1 of them."}}, "methods_agree_on": {"the sign of the lowest energy of reaction": false, "the sign of a typical energy of reaction": true, "the order of the bonds' tops": false, "the order of their energies of reaction": false}, "bonds": [{"cell": 1, "atoms_M_and_X": [23, 52], "chosen_for": "being typical", "outcome": "The path has one saddle. The barrier counts from another minimum of the molecule's, which lies 0.25 eV under the path's start. The products' lowest form is 0.29 eV under the path's own end. M and X stay bonded in the products.", "over_the_free_gas_and_the_bare_film_eV": {"before the top": {"r²SCAN+rVV10": 1.1, "r²SCAN": 1.44, "rev-vdW-DF2": 1.4, "PBE0-D3(BJ)": 1.14}, "top": {"r²SCAN+rVV10": 2.23, "r²SCAN": 2.55, "rev-vdW-DF2": 2.61, "PBE0-D3(BJ)": 2.12}, "products": {"r²SCAN+rVV10": 1.63, "r²SCAN": 1.96, "rev-vdW-DF2": 2.01, "PBE0-D3(BJ)": 1.54}}, "barrier_eV": {"r²SCAN+rVV10": 1.13, "r²SCAN": 1.11, "rev-vdW-DF2": 1.21, "PBE0-D3(BJ)": 0.98}, "r²SCAN+rVV10": {"zero-point_energies_to_add_eV": {"before the top": 0.16, "top": 0.02, "products": 0.14}, "top's_imaginary_wavenumber_with_the_rest_of_the_film_held_per_cm": 274, "bare_film": {"M's_neighbours_Å": "O 2.10, O 2.15, O 2.17, O 2.19, O 2.32, O 2.35", "X's_neighbours_Å": "In 2.16, In 2.17, In 2.19, In 2.56", "angles_at_X_from_M_degrees": [108, 112, 139], "distances_Å": {"M–X": 2.19}, "Bader_charges": {"M": 1.96, "X": -1.28}, "gap_at_Γ_eV": {"r²SCAN+rVV10": 1.49, "PBE0-D3(BJ)": 3.42}}, "before the top": {"distances_Å": {"M–X": 2.3, "M–Y": 2.3, "Y–H": 1.03, "X–H": 2.85}, "Bader_charges": {"M": 1.98, "X": -1.27, "Y": -1.31, "H": 0.47}, "Y's_neighbours_Å": "H 1.02, H 1.02, H 1.03, In 2.30", "gap_at_Γ_eV": {"r²SCAN+rVV10": 1.45, "PBE0-D3(BJ)": 3.33}}, "top": {"distances_Å": {"M–X": 2.68, "M–Y": 2.17, "Y–H": 1.33, "X–H": 1.1}, "Bader_charges": {"M": 1.96, "X": -1.3, "Y": -1.4, "H": 0.57}, "gap_at_Γ_eV": {"r²SCAN+rVV10": 1.12, "PBE0-D3(BJ)": 2.96}}, "products": {"distances_Å": {"M–X": 2.51, "M–Y": 2.12, "Y–H": 3.26, "X–H": 0.97}, "Bader_charges": {"M": 1.96, "X": -1.28, "Y": -1.3, "H": 0.6}, "Y's_neighbours_Å": "H 1.02, H 1.02, In 2.12, In 2.17", "other_bonds_changed": {"made": {"In–N(Y)": 1}, "parted": {"In–O(X)": 1}}, "gap_at_Γ_eV": {"r²SCAN+rVV10": 1.22, "PBE0-D3(BJ)": 3.04}}, "atoms_about_M_at_the_top_Å": "In(M) 0.00 0.00 0.00; O -0.86 1.91 0.11; O 1.26 0.91 -1.43; N(Y) -1.42 -0.24 1.62; O -1.43 -0.16 -1.64; O 1.62 -1.60 -0.38; O 1.67 0.47 1.53; H(H) -1.35 -1.49 1.19; H -2.23 0.23 1.22; O(X) -1.22 -2.33 0.49; H -1.19 0.22 2.50; In -3.29 -2.23 -0.04; In -0.76 -2.24 3.25; O -0.64 -0.28 4.14; O -4.21 -0.83 1.10; O -0.27 -4.24 -1.40; In -0.94 -4.43 0.64; Zn -3.84 -0.45 3.04; O -2.89 -2.17 3.37; O -1.19 -4.30 2.71; O -3.14 -4.30 0.55", "rates": {"25 °C": {"log10_prefactor_per_s": 15.0, "log10_rate_once_there_per_s": -4.1, "log10_rate_at_1_bar_per_s": -33.2, "its_range_over_the_methods": [-39.7, -31.5], "free_energy_of_reaction_eV": 2.24}, "400 °C": {"log10_prefactor_per_s": 13.9, "log10_rate_once_there_per_s": 5.4, "log10_rate_at_1_bar_per_s": -12.4, "its_range_over_the_methods": [-15.3, -11.6], "free_energy_of_reaction_eV": 2.9}, "900 °C": {"log10_prefactor_per_s": 13.5, "log10_rate_once_there_per_s": 8.7, "log10_rate_at_1_bar_per_s": -5.1, "its_range_over_the_methods": [-6.8, -4.7], "free_energy_of_reaction_eV": 3.73}}}}, {"cell": 1, "atoms_M_and_X": [27, 85], "chosen_for": "a low top", "outcome": "The path has one saddle. The barrier counts from another minimum of the molecule's, which lies 0.45 eV under the path's start. With the rest of the film held, the reacting atoms have no unstable vibration at the top, so their softest stands in for it, and any rate is rougher. The products' lowest form is 0.39 eV under the path's own end.", "over_the_free_gas_and_the_bare_film_eV": {"top": {"r²SCAN+rVV10": 0.71, "r²SCAN": 1.05, "rev-vdW-DF2": 0.99, "PBE0-D3(BJ)": 0.69}, "products": {"r²SCAN+rVV10": 0.27, "r²SCAN": 0.6, "rev-vdW-DF2": 0.7, "PBE0-D3(BJ)": 0.12}}, "r²SCAN+rVV10": {"zero-point_energies_to_add_eV": {"before the top": 0.16, "top": 0.04, "products": 0.12}, "bare_film": {"M's_neighbours_Å": "O 2.09, O 2.12, O 2.20, O 2.21, O 2.25", "X's_neighbours_Å": "Zn 1.93, In 2.09, In 2.10", "angles_at_X_from_M_degrees": [93, 132], "distances_Å": {"M–X": 2.09}, "Bader_charges": {"M": 1.92, "X": -1.24}, "gap_at_Γ_eV": {"r²SCAN+rVV10": 1.49, "PBE0-D3(BJ)": 3.42}}, "before the top": {"distances_Å": {"M–X": 5.12, "M–Y": 2.21, "Y–H": 1.02, "X–H": 2.94}, "Bader_charges": {"M": 1.87, "X": -1.25, "Y": -1.31, "H": 0.49}, "Y's_neighbours_Å": "H 1.02, H 1.02, H 1.03, In 2.21", "other_bonds_changed": {"made": {"Ga–O": 2, "In(M)–O": 3, "O(X)–Zn": 1}, "parted": {"Ga–O": 2, "In(M)–O": 3, "O–Zn": 1}}, "gap_at_Γ_eV": {"r²SCAN+rVV10": 1.34, "PBE0-D3(BJ)": 3.26}}, "top": {"distances_Å": {"M–X": 4.36, "M–Y": 2.07, "Y–H": 1.33, "X–H": 1.14}, "Bader_charges": {"M": 1.85, "X": -1.27, "Y": -1.34, "H": 0.59}, "other_bonds_changed": {"made": {"Ga–O": 2, "In(M)–O": 2}, "parted": {"Ga–O": 2, "In(M)–O": 2}}, "gap_at_Γ_eV": {"r²SCAN+rVV10": 1.16, "PBE0-D3(BJ)": 3.03}}, "products": {"distances_Å": {"M–X": 5.08, "M–Y": 2.13, "Y–H": 2.32, "X–H": 0.97}, "Bader_charges": {"M": 1.83, "X": -1.29, "Y": -1.35, "H": 0.62}, "Y's_neighbours_Å": "H 1.02, H 1.02, Ga 2.10, In 2.13", "other_bonds_changed": {"made": {"Ga–N(Y)": 1, "Ga–O": 2, "In(M)–O": 3}, "parted": {"Ga–O": 3, "In(M)–O": 3}}, "gap_at_Γ_eV": {"r²SCAN+rVV10": 1.38, "PBE0-D3(BJ)": 3.16}}, "atoms_about_M_at_the_top_Å": "In(M) 0.00 0.00 0.00; N(Y) 1.01 -0.40 1.76; O -0.23 0.45 -2.02; O -1.55 -1.43 0.24; O -0.87 1.65 1.02; O 2.17 0.61 -0.63; H 1.42 0.54 1.84; H 0.22 -0.40 2.41; H(H) 1.88 -1.19 2.37; O -1.41 -0.36 3.07; O 2.19 -2.71 -0.01; O 2.80 1.79 1.84; O -0.36 -3.03 2.68; O(X) 2.78 -1.55 2.98; Zn 3.27 0.36 3.11; In 3.63 -2.85 1.61; O 1.90 0.70 4.51; O 5.32 -2.22 3.11; O 2.90 -2.87 5.59; Zn 4.57 -2.16 4.83", "rates": {"25 °C": {"log10_prefactor_per_s": 14.7, "log10_rate_at_1_bar_per_s": -8.0, "its_range_over_the_methods": [-13.7, -7.8], "free_energy_of_reaction_eV": 0.86}, "400 °C": {"log10_prefactor_per_s": 13.6, "log10_rate_at_1_bar_per_s": -1.4, "its_range_over_the_methods": [-4.0, -1.3], "free_energy_of_reaction_eV": 1.51}, "900 °C": {"log10_prefactor_per_s": 13.2, "log10_rate_at_1_bar_per_s": 1.0, "its_range_over_the_methods": [-0.5, 1.1], "free_energy_of_reaction_eV": 2.32}}}, "doubts": ["Some of these results are doubtful; see the notes after them."], "notes_on_the_results": {"doubts": ["With the gas taken from the path's start, the film relaxes to a form 0.96 eV over its first, so energies over the bare film may be too high by as much, and the barrier off by as much.", "The path's own end is only 0.00 eV under its top, so the way on to the products' lowest form may pass higher."]}}, {"cell": 1, "atoms_M_and_X": [28, 31], "chosen_for": "being typical", "no_result": "r²SCAN+rVV10 gave no result here. The search hadn't ended after 101 DFT calculations."}, {"cell": 1, "atoms_M_and_X": [28, 34], "chosen_for": "being typical", "outcome": "The path has one saddle. The barrier counts from another minimum of the molecule's, which lies 1.93 eV under the path's start. The molecule rests on another atom than M, and the barrier includes its move from there, where it may split more easily. With the rest of the film held, the reacting atoms have no unstable vibration at the top, so their softest stands in for it, and any rate is rougher.", "over_the_free_gas_and_the_bare_film_eV": {"before the top": {"r²SCAN+rVV10": -0.12, "r²SCAN": 0.27, "rev-vdW-DF2": -0.03, "PBE0-D3(BJ)": 0.08}, "top": {"r²SCAN+rVV10": 1.94, "r²SCAN": 2.3, "rev-vdW-DF2": 2.1, "PBE0-D3(BJ)": 2.02}, "products": {"r²SCAN+rVV10": 1.5, "r²SCAN": 1.87, "rev-vdW-DF2": 1.64, "PBE0-D3(BJ)": 1.6}}, "barrier_eV": {"r²SCAN+rVV10": 2.06, "r²SCAN": 2.04, "rev-vdW-DF2": 2.12, "PBE0-D3(BJ)": 1.93}, "r²SCAN+rVV10": {"zero-point_energies_to_add_eV": {"before the top": 0.14, "top": 0.05, "products": 0.12}, "bare_film": {"M's_neighbours_Å": "O 2.09, O 2.10, O 2.11, O 2.13, O 2.20", "X's_neighbours_Å": "Ga 1.91, Zn 1.98, In 2.13, Zn 2.24", "angles_at_X_from_M_degrees": [110, 114, 116], "distances_Å": {"M–X": 2.13}, "Bader_charges": {"M": 1.93, "X": -1.28}, "gap_at_Γ_eV": {"r²SCAN+rVV10": 1.49, "PBE0-D3(BJ)": 3.42}}, "before the top": {"distances_Å": {"M–X": 2.15, "M–Y": 3.83, "Y–H": 1.03, "X–H": 4.76}, "Bader_charges": {"M": 1.92, "X": -1.26, "Y": -1.38, "H": 0.46}, "Y's_neighbours_Å": "H 1.03, H 1.03, H 1.04, In 2.13", "other_bonds_changed": {"made": {"Ga–O": 2, "In–N(Y)": 1, "O–Zn": 1}, "parted": {"Ga–O": 1, "In–O": 1, "O–Zn": 1}}, "gap_at_Γ_eV": {"r²SCAN+rVV10": 1.48, "PBE0-D3(BJ)": 3.4}}, "top": {"distances_Å": {"M–X": 3.7, "M–Y": 2.09, "Y–H": 1.42, "X–H": 1.07}, "Bader_charges": {"M": 1.89, "X": -1.3, "Y": -1.45, "H": 0.6}, "other_bonds_changed": {"made": {"Ga–O": 2}, "parted": {"Ga–O": 1}}, "gap_at_Γ_eV": {"r²SCAN+rVV10": 0.92, "PBE0-D3(BJ)": 2.67}}, "products": {"distances_Å": {"M–X": 3.54, "M–Y": 2.2, "Y–H": 1.92, "X–H": 0.97}, "Bader_charges": {"M": 1.86, "X": -1.29, "Y": -1.45, "H": 0.6}, "Y's_neighbours_Å": "H 1.02, H 1.04, Ga 2.02, In 2.20", "other_bonds_changed": {"made": {"Ga–O": 2, "Ga–N(Y)": 1}, "parted": {"Ga–O": 1}}, "gap_at_Γ_eV": {"r²SCAN+rVV10": 1.4, "PBE0-D3(BJ)": 3.28}}, "atoms_about_M_at_the_top_Å": "In(M) 0.00 0.00 0.00; O -0.01 1.94 -0.75; N(Y) 0.66 0.12 1.98; O 0.02 -2.12 0.07; O -2.11 -0.03 -0.27; O 2.14 -0.20 -0.27; H(H) -0.50 0.55 2.67; H 1.16 0.90 2.37; H 0.82 -0.70 2.59; Ga -0.28 -2.73 1.94; Ga 3.14 0.61 1.08; O -1.97 -1.84 2.04; O(X) -1.22 0.92 3.37; O 0.05 3.18 2.07; O 2.67 2.31 1.82; O 0.54 -2.18 3.50; Zn -1.76 2.65 2.70; Zn -2.83 -0.49 3.38; O 1.45 1.15 4.38; Ga -0.20 0.58 5.09; O -1.90 -0.29 5.30; O -4.08 0.96 4.04; O -2.49 3.48 4.27; O -0.89 2.10 6.05; In -2.99 1.66 5.64", "rates": {"25 °C": {"log10_prefactor_per_s": 14.2, "log10_rate_once_there_per_s": -20.6, "log10_rate_at_1_bar_per_s": -28.9, "its_range_over_the_methods": [-35.0, -28.9], "free_energy_of_reaction_eV": 2.09}, "400 °C": {"log10_prefactor_per_s": 13.5, "log10_rate_once_there_per_s": -2.0, "log10_rate_at_1_bar_per_s": -10.5, "its_range_over_the_methods": [-13.2, -10.5], "free_energy_of_reaction_eV": 2.74}, "900 °C": {"log10_prefactor_per_s": 13.3, "log10_rate_once_there_per_s": 4.4, "log10_rate_at_1_bar_per_s": -4.1, "its_range_over_the_methods": [-5.6, -4.1], "free_energy_of_reaction_eV": 3.56}}}}, {"cell": 2, "atoms_M_and_X": [20, 90], "chosen_for": "a low top", "outcome": "The path has one saddle. The barrier counts from another minimum of the molecule's, which lies 0.11 eV under the path's start. The molecule rests on another atom than M, and the barrier includes its move from there, where it may split more easily.", "over_the_free_gas_and_the_bare_film_eV": {"before the top": {"r²SCAN+rVV10": 0.26, "r²SCAN": 0.61, "rev-vdW-DF2": 0.57, "PBE0-D3(BJ)": 0.27}, "top": {"r²SCAN+rVV10": 0.68, "r²SCAN": 1.02, "rev-vdW-DF2": 1.1, "PBE0-D3(BJ)": 0.61}, "products": {"r²SCAN+rVV10": 0.37, "r²SCAN": 0.72, "rev-vdW-DF2": 0.73, "PBE0-D3(BJ)": 0.34}}, "barrier_eV": {"r²SCAN+rVV10": 0.42, "r²SCAN": 0.41, "rev-vdW-DF2": 0.53, "PBE0-D3(BJ)": 0.34}, "r²SCAN+rVV10": {"zero-point_energies_to_add_eV": {"before the top": 0.16, "top": 0.04, "products": 0.13}, "top's_imaginary_wavenumber_with_the_rest_of_the_film_held_per_cm": 36, "bare_film": {"M's_neighbours_Å": "O 2.12, O 2.15, O 2.18, O 2.22, O 2.25, O 2.56", "X's_neighbours_Å": "Zn 1.91, In 2.12, In 2.16", "angles_at_X_from_M_degrees": [116, 138], "distances_Å": {"M–X": 2.12}, "Bader_charges": {"M": 1.94, "X": -1.27}, "gap_at_Γ_eV": {"r²SCAN+rVV10": 1.32, "PBE0-D3(BJ)": 3.24}}, "before the top": {"distances_Å": {"M–X": 2.2, "M–Y": 2.98, "Y–H": 1.02, "X–H": 2.39}, "Bader_charges": {"M": 1.95, "X": -1.27, "Y": -1.32, "H": 0.46}, "Y's_neighbours_Å": "H 1.02, H 1.03, H 1.03, Zn 2.04", "other_bonds_changed": {"made": {"In–O": 1, "Zn–N(Y)": 1}, "parted": {"In–O": 2}}, "gap_at_Γ_eV": {"r²SCAN+rVV10": 1.55, "PBE0-D3(BJ)": 3.47}}, "top": {"distances_Å": {"M–X": 3.13, "M–Y": 2.11, "Y–H": 1.48, "X–H": 1.05}, "Bader_charges": {"M": 1.92, "X": -1.31, "Y": -1.39, "H": 0.6}, "other_bonds_changed": {"made": {"In–O": 2}, "parted": {"In–O": 2}}, "gap_at_Γ_eV": {"r²SCAN+rVV10": 1.43, "PBE0-D3(BJ)": 3.22}}, "products": {"distances_Å": {"M–X": 2.84, "M–Y": 2.19, "Y–H": 1.86, "X–H": 0.97}, "Bader_charges": {"M": 1.92, "X": -1.29, "Y": -1.36, "H": 0.61}, "Y's_neighbours_Å": "H 1.02, H 1.02, Zn 2.05, In 2.19", "other_bonds_changed": {"made": {"In–O": 1, "Zn–N(Y)": 1}, "parted": {"In–O": 2}}, "gap_at_Γ_eV": {"r²SCAN+rVV10": 1.39, "PBE0-D3(BJ)": 3.32}}, "atoms_about_M_at_the_top_Å": "In(M) 0.00 0.00 0.00; N(Y) 0.45 1.29 1.60; O -1.69 0.15 -1.34; O 0.88 -1.04 -1.68; O -1.19 -1.64 0.90; O 0.68 1.82 -1.19; O 2.00 -0.87 0.77; H(H) -0.99 1.61 1.54; H 0.73 2.24 1.37; H 0.59 1.10 2.59; Zn 1.32 -1.38 2.43; O(X) -2.03 1.80 1.57; Zn 3.17 0.77 1.08; Zn -1.96 1.71 3.57; O -3.16 0.10 3.33; Zn -4.13 1.04 1.72; In -2.58 3.77 1.08; O -4.03 2.51 0.00; Zn 1.98 3.67 2.60; O 0.48 3.32 3.65; O -2.54 3.62 3.48", "rates": {"25 °C": {"log10_prefactor_per_s": 14.6, "log10_rate_once_there_per_s": 7.5, "log10_rate_at_1_bar_per_s": -7.4, "its_range_over_the_methods": [-14.6, -6.2], "free_energy_of_reaction_eV": 0.97}, "400 °C": {"log10_prefactor_per_s": 13.7, "log10_rate_once_there_per_s": 10.6, "log10_rate_at_1_bar_per_s": -1.0, "its_range_over_the_methods": [-4.1, -0.4], "free_energy_of_reaction_eV": 1.63}, "900 °C": {"log10_prefactor_per_s": 13.5, "log10_rate_once_there_per_s": 11.7, "log10_rate_at_1_bar_per_s": 1.4, "its_range_over_the_methods": [-0.4, 1.8], "free_energy_of_reaction_eV": 2.45}}}}, {"cell": 3, "atoms_M_and_X": [19, 48], "chosen_for": "being typical", "outcome": "The path has one saddle. With the rest of the film held, the reacting atoms have no unstable vibration at the top, so their softest stands in for it, and any rate is rougher. The products' lowest form is 0.45 eV under the path's own end.", "over_the_free_gas_and_the_bare_film_eV": {"before the top": {"r²SCAN+rVV10": 1.64, "r²SCAN": 1.99, "rev-vdW-DF2": 1.91, "PBE0-D3(BJ)": 1.67}, "top": {"r²SCAN+rVV10": 2.06, "r²SCAN": 2.41, "rev-vdW-DF2": 2.32, "PBE0-D3(BJ)": 2.05}, "products": {"r²SCAN+rVV10": 1.33, "r²SCAN": 1.67, "rev-vdW-DF2": 1.65, "PBE0-D3(BJ)": 1.31}}, "barrier_eV": {"r²SCAN+rVV10": 0.42, "r²SCAN": 0.42, "rev-vdW-DF2": 0.41, "PBE0-D3(BJ)": 0.37}, "r²SCAN+rVV10": {"zero-point_energies_to_add_eV": {"before the top": 0.17, "top": 0.05, "products": 0.16}, "bare_film": {"M's_neighbours_Å": "O 2.12, O 2.14, O 2.18, O 2.21, O 2.22, O 2.37", "X's_neighbours_Å": "Ga 1.91, In 2.14, In 2.15", "angles_at_X_from_M_degrees": [120, 131], "distances_Å": {"M–X": 2.14}, "Bader_charges": {"M": 1.94, "X": -1.29}, "gap_at_Γ_eV": {"r²SCAN+rVV10": 1.43, "PBE0-D3(BJ)": 3.34}}, "before the top": {"distances_Å": {"M–X": 2.87, "M–Y": 2.25, "Y–H": 1.01, "X–H": 2.63}, "Bader_charges": {"M": 1.94, "X": -1.29, "Y": -1.33, "H": 0.43}, "Y's_neighbours_Å": "H 1.01, H 1.01, H 1.03, In 2.25", "other_bonds_changed": {"made": {"Ga–O(X)": 1}, "parted": {"In–O": 1}}, "gap_at_Γ_eV": {"r²SCAN+rVV10": 1.39, "PBE0-D3(BJ)": 3.3}}, "top": {"distances_Å": {"M–X": 3.39, "M–Y": 2.13, "Y–H": 1.17, "X–H": 1.21}, "Bader_charges": {"M": 1.89, "X": -1.33, "Y": -1.42, "H": 0.58}, "other_bonds_changed": {"made": {"Ga–O(X)": 1}}, "gap_at_Γ_eV": {"r²SCAN+rVV10": 1.47, "PBE0-D3(BJ)": 3.38}}, "products": {"distances_Å": {"M–X": 3.11, "M–Y": 2.17, "Y–H": 2.47, "X–H": 0.98}, "Bader_charges": {"M": 1.88, "X": -1.32, "Y": -1.31, "H": 0.61}, "Y's_neighbours_Å": "H 1.02, H 1.02, Ga 2.05, In 2.17", "other_bonds_changed": {"made": {"Ga–O(X)": 1, "Ga–N(Y)": 1}}, "gap_at_Γ_eV": {"r²SCAN+rVV10": 1.52, "PBE0-D3(BJ)": 3.43}}, "atoms_about_M_at_the_top_Å": "In(M) 0.00 0.00 0.00; O -1.57 -0.34 -1.32; O -0.84 -0.63 1.82; N(Y) 2.06 0.24 0.48; O 0.30 1.50 -1.58; O 1.06 -1.98 -0.45; O -0.89 2.04 0.95; H 2.12 -0.59 1.08; H(H) 1.90 1.23 1.10; H 2.70 0.22 -0.30; Zn -2.76 -0.91 0.65; O(X) 1.85 2.29 1.68; Zn 0.05 3.69 0.49; O 2.49 -1.68 2.33; O 1.24 0.24 3.77; In 3.31 -2.41 0.55; Ga 3.12 2.91 0.34; O 1.73 3.96 -0.44; In 3.26 0.48 2.88; Ga 1.41 3.18 3.31; O 4.48 1.84 1.32; O 0.82 4.58 2.14; O 3.10 2.45 3.93; O 3.88 4.35 1.27", "rates": {"25 °C": {"log10_prefactor_per_s": 14.6, "log10_rate_once_there_per_s": 7.4, "log10_rate_at_1_bar_per_s": -31.0, "its_range_over_the_methods": [-36.8, -30.7], "free_energy_of_reaction_eV": 1.96}, "400 °C": {"log10_prefactor_per_s": 13.5, "log10_rate_once_there_per_s": 10.3, "log10_rate_at_1_bar_per_s": -11.6, "its_range_over_the_methods": [-14.2, -11.5], "free_energy_of_reaction_eV": 2.65}, "900 °C": {"log10_prefactor_per_s": 13.2, "log10_rate_once_there_per_s": 11.4, "log10_rate_at_1_bar_per_s": -4.8, "its_range_over_the_methods": [-6.3, -4.8], "free_energy_of_reaction_eV": 3.52}}}}, {"cell": 3, "atoms_M_and_X": [25, 62], "chosen_for": "low products", "outcome": "The path has one saddle. The barrier counts from another minimum of the molecule's, which lies 0.62 eV under the path's start. That minimum was found close by in another search, which may not be among these runs. The molecule rests on another atom than M, and the barrier includes its move from there, where it may split more easily. The products' lowest form is 0.84 eV under the path's own end. M and X stay bonded in the products.", "over_the_free_gas_and_the_bare_film_eV": {"before the top": {"r²SCAN+rVV10": -0.87, "r²SCAN": -0.53, "rev-vdW-DF2": -0.61, "PBE0-D3(BJ)": -0.85}, "top": {"r²SCAN+rVV10": 1.68, "r²SCAN": 2.01, "rev-vdW-DF2": 2.02, "PBE0-D3(BJ)": 1.61}, "products": {"r²SCAN+rVV10": -0.2, "r²SCAN": 0.16, "rev-vdW-DF2": -0.03, "PBE0-D3(BJ)": -0.15}}, "barrier_eV": {"r²SCAN+rVV10": 2.55, "r²SCAN": 2.54, "rev-vdW-DF2": 2.63, "PBE0-D3(BJ)": 2.46}, "r²SCAN+rVV10": {"zero-point_energies_to_add_eV": {"before the top": 0.14, "top": 0.01, "products": 0.1}, "top's_imaginary_wavenumber_with_the_rest_of_the_film_held_per_cm": 1118, "bare_film": {"M's_neighbours_Å": "O 2.07, O 2.12, O 2.13, O 2.22, O 2.27", "X's_neighbours_Å": "Ga 1.85, Zn 2.01, Zn 2.11, In 2.27", "angles_at_X_from_M_degrees": [90, 95, 118], "distances_Å": {"M–X": 2.27}, "Bader_charges": {"M": 1.9, "X": -1.28}, "gap_at_Γ_eV": {"r²SCAN+rVV10": 1.43, "PBE0-D3(BJ)": 3.34}}, "before the top": {"distances_Å": {"M–X": 2.25, "M–Y": 4.01, "Y–H": 1.03, "X–H": 5.33}, "Bader_charges": {"M": 1.9, "X": -1.28, "Y": -1.32, "H": 0.47}, "Y's_neighbours_Å": "H 1.02, H 1.03, H 1.03, Zn 2.04", "other_bonds_changed": {"made": {"Zn–N(Y)": 1}}, "gap_at_Γ_eV": {"r²SCAN+rVV10": 1.51, "PBE0-D3(BJ)": 3.42}}, "top": {"distances_Å": {"M–X": 3.04, "M–Y": 2.12, "Y–H": 1.39, "X–H": 1.19}, "Bader_charges": {"M": 1.87, "X": -1.29, "Y": -1.37, "H": 0.56}, "other_bonds_changed": {"made": {"In(M)–O": 1}, "parted": {"In(M)–O": 1}}, "gap_at_Γ_eV": {"r²SCAN+rVV10": 1.47, "PBE0-D3(BJ)": 3.33}}, "products": {"distances_Å": {"M–X": 2.39, "M–Y": 2.27, "Y–H": 4.2, "X–H": 1.02}, "Bader_charges": {"M": 1.89, "X": -1.34, "Y": -1.34, "H": 0.65}, "Y's_neighbours_Å": "H 1.02, H 1.02, Zn 2.01, In 2.27", "other_bonds_changed": {"made": {"Ga–O": 2, "O–Zn": 1, "Zn–N(Y)": 1}, "parted": {"Ga–O": 2, "O(X)–Zn": 1, "O–Zn": 1}}, "gap_at_Γ_eV": {"r²SCAN+rVV10": 1.46, "PBE0-D3(BJ)": 3.37}}, "atoms_about_M_at_the_top_Å": "In(M) 0.00 0.00 0.00; O -0.59 -0.80 1.78; O -1.51 0.74 -1.27; N(Y) 1.51 1.27 0.77; O 1.48 0.19 -1.53; O 1.14 -2.03 0.35; H(H) 0.86 2.29 0.08; H 2.37 0.81 0.50; H 1.68 1.57 1.73; O(X) 0.44 2.89 -0.85; Ga 1.93 1.96 -1.58; O -0.36 2.19 2.31; Zn -1.13 2.51 -2.03; O 3.56 2.48 -0.83; Zn -0.95 4.47 -0.29; O 2.63 2.84 2.54; In 0.86 4.01 2.50; O 1.97 4.41 0.76; Ga 3.53 3.25 0.95", "rates": {"25 °C": {"log10_prefactor_per_s": 14.8, "log10_rate_once_there_per_s": -28.3, "log10_rate_at_1_bar_per_s": -28.3, "its_range_over_the_methods": [-29.9, -26.8], "free_energy_of_reaction_eV": 0.37}, "400 °C": {"log10_prefactor_per_s": 13.7, "log10_rate_once_there_per_s": -5.4, "log10_rate_at_1_bar_per_s": -8.1, "its_range_over_the_methods": [-10.7, -7.6], "free_energy_of_reaction_eV": 1.02}, "900 °C": {"log10_prefactor_per_s": 13.4, "log10_rate_once_there_per_s": 2.4, "log10_rate_at_1_bar_per_s": -2.6, "its_range_over_the_methods": [-4.1, -2.3], "free_energy_of_reaction_eV": 1.86}}}, "doubts": ["Some of these results are doubtful; see the notes after them."], "notes_on_the_results": {"doubts": ["With the gas taken from the path's start, the film relaxes to a form 0.11 eV over its first, so energies over the bare film may be too high by as much, and the barrier off by as much."]}}], "run_times": ["r²SCAN+rVV10 relaxation of the film alone, in VASP, 3 runs (105 atoms): 842 to 3,823 s each on 16 vCPUs (AMD EPYC).", "a search for the reaction's paths with the learned potential PET-MAD and D3(BJ), 3 runs (109 atoms): 4,101 to 5,045 s each on 8 vCPUs (AMD EPYC).", "r²SCAN+rVV10 search for the saddle and its two sides, in VASP, with the learned potential PET-MAD choosing the steps, 7 runs (109 atoms): 3,879 to 29,131 s each on 16 vCPUs (AMD EPYC, Intel Xeon).", "r²SCAN+rVV10 relaxation of the products, in VASP, with the learned potential PET-MAD choosing the steps, 7 runs (109 atoms): 540 to 2,387 s each on 16 vCPUs (AMD EPYC, Intel Xeon).", "single points in r²SCAN+rVV10, then rev-vdW-DF2, then r²SCAN, then PBE0-D3(BJ), in VASP, 22 runs (4 to 109 atoms): 165 to 18,572 s each on 16 vCPUs (AMD EPYC, Intel Xeon).", "r²SCAN+rVV10 vibrations of the reacting atoms, by finite differences, in VASP, 24 runs (105 to 109 atoms): 1,718 to 14,728 s each on 16 vCPUs (AMD EPYC, Intel Xeon).", "r²SCAN+rVV10 single points with no spin, opposed spins and as a triplet, in VASP, 12 runs (109 atoms): 2,366 to 6,224 s each on 16 vCPUs (AMD EPYC, Intel Xeon).", "r²SCAN+rVV10 relaxation of the film once the gas is taken out, in VASP, with the learned potential PET-MAD choosing the steps, 6 runs (105 atoms): 607 to 9,706 s each on 16 vCPUs (AMD EPYC, Intel Xeon).", "r²SCAN+rVV10 relaxation and vibrations of the free gas, in VASP (4 atoms): 650 s on 16 vCPUs (Intel Xeon)."]}